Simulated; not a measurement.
{"formula": "K4Er3ScO8", "space_group": "R-3m", "property": "point defect", "of": {"defect": "Ho on Er's site"}, "method": {"name": "HSE06 supercell at one k-point, with the atoms held where r²SCAN left them after a search in PBEsol, and corrected for its size, with the 4f electrons of Ho held in the core, as many as Ho³⁺ has", "program": "VASP 6.6.1, with our DFT code for the band gap and the permittivities, and pydefect 0.10.1 for the correction", "known_error": "This sort of defect wasn't checked systematically, but donors' levels deeper than 0.1 eV were 0.3 eV from measured ones on average, and anion vacancies' 0.5 eV; any level at which the 4f shell of Ho gains or loses an electron is missing, and so is any charge that needs one."}, "notes": ["Charges from +2 to −2 were calculated, in a supercell of 64 atoms whose images lie 9.9 Å apart. There, at one mean-value k-point, away from Γ, VASP relaxed 16 defect structures with PBEsol, and then, with r²SCAN, the best at each charge that the defect held. A relaxation stops, often at its first step in the second functional, once it is predicted to gain under 4 meV more in the first or 8 meV in the second, and that gain is counted. One that runs out of steps may have up to 50 meV left. The size correction (after Kumagai and Oba) uses a static permittivity of 8.7 to 18.5 by axis.", "An electron that might trap itself beside it wasn't sought.", "The remaining notes are on the crystal's structure and ground state.", "Er is calculated as trivalent, with its 4f electrons held in the core, so their moment and levels are left out. Its PAW file is pslibrary's, regenerated with an added f projector that was set by agreement with VASP.", "The gap in r²SCAN is usually too narrow, but the 4f levels that are left out, above all Pr's and Tb's, can really lie inside a wide gap, and make the real one narrower still."], "caution": "Some of these results are doubtful; see the notes after them.", "structure": {"cell": {"a": 6.724, "c": 18.493}, "sites": [["K", "3a", 0, 0, 0], ["K", "9e", 0.5, 0, 0], ["Er", "9d", 0.5, 0, 0.5], ["Sc", "3b", 0, 0, 0.5], ["O", "6c", 0, 0, 0.2285], ["O", "18h", 0.1617, 0.8383, 0.5607]], "relaxed_in": "r²SCAN", "starting_structure": "a calculated one from the Alexandria database"}, "values": {"stable_charges": null, "transition_levels": null}, "ground_state": {"method": "r²SCAN", "program": "our DFT code", "energy_above_hull_meV_per_atom": 11, "magnetic_order_without_4f_moments": "none"}, "notes_on_the_results": {"notes": ["VASP then ran HSE06 on two of the defect's structures and on the perfect cell, with the atoms held. Those are the states that were stable in r²SCAN or might become so, and the hybrid hasn't tested any other charge. The valence-band top is the perfect cell's highest level, moved by r²SCAN's step from its k-point to the true top, and the gap of 5.5 eV is HSE06's by our DFT code. The 4f electrons of Er are held in the core, so any band edge, level or trapping that they would bring is left out.", "Its levels in HSE06 aren't settled, since the study in r²SCAN, with self-interaction taken out, traps a hole on it, and the hybrid binds it less than that study does, and by under 0.6 eV if at all, on a structure from that study.", "Counting from the valence-band top, the study from r²SCAN's energies, in the same gap, has (+1/0) at 0.54 eV. That study's energy at a charge of +1 isn't plain r²SCAN's, whose self-interaction tends to spread a carrier. The trapped hole's energy is taken from its orbital, as calculated in the same structure without that carrier. Not all of that study's levels are settled.", "These further numbers aren't settled. By HSE06's own states, at +1 and 0, (+1/0) lies 0.08 eV above the valence-band top."]}, "run_times": {"this_property": ["Our DFT code, r²SCAN single point (16 atoms, 50 k-points): 3 s on 4 vCPUs (AMD EPYC).", "Our DFT code, HSE06 single point with band energies (16 atoms, 25 k-points, bands at 1 k-point): 52 s on 16 vCPUs (Intel Xeon).", "Our DFT code, r²SCAN single point with band energies (16 atoms, 108 k-points, bands at 4 k-points): 19 s on 4 vCPUs (Intel Xeon).", "Our DFT code, r²SCAN DFPT Γ-point phonons, permittivity and Born charges with their ground state (16 atoms, 50 k-points, 72-point k-mesh for the field's response in a reduced basis): 8.0 min on 16 vCPUs (Intel Xeon).", "pydefect, finite-size charge corrections, 18 runs: 2 to 6 s each on 4 vCPUs (AMD EPYC), summing to 62 s.", "Its runs, timed or not, include those on the perfect crystal, and the semilocal search for the defect's structures."]}}